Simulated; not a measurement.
{"film": "amorphous Ga–Zn oxide (Ga:Zn = 1:2)", "defect": "two H in an oxygen vacancy", "series": "Pairs of H in oxygen vacancies in amorphous Ga–Zn oxide (Ga:Zn = 1:2), from site to site", "method": "Plane-wave PAW DFT in our DFT code, at the one k-point (¼, ¼, ¼) and at the film's own fixed lattice. r²SCAN found the structures, with the middle of a smooth cutoff at 330 eV in the searches and then at 540 eV. HSE06, DD-PBE0 and HISS are single points at those structures, at 510 eV. DD-PBE0 has 1/ε∞ = 0.302 of exact exchange, by the film's calculated ε∞, and HISS is a double range-separated hybrid. An even number of electrons was relaxed without spin, and then tested for a lower magnetic state in r²SCAN, but in the hybrids only at saddles with a narrow gap. \"HSE06, relaxed\" is no single point, but has each structure converged again in HSE06. At each charge DFT relaxed starting structures about the site, and for a full shell that stayed there a learned potential proposed more. The lowest form at the site was taken, which needn't be the lowest in the cell. Where hops were searched, it then settled, step by step, into any lower minimum that it reaches with its electrons kept, either over less than 0.2 eV or, if that minimum is no hop away, by a way no higher than its lowest hop. Values are for the settled form unless they say otherwise. At charge 0 only forms with both H on metals were searched, and others may lie lower. At +2, which was searched less widely, the pair is H₂, or one H on metal with a hydroxyl near it. A formation energy has the Fermi level at the conduction edge, counts O from ½O₂ and H from ½H₂ at rest, and has Kumagai and Oba's correction for a charge's images. A level (q/q′) is the Fermi level at which those charges tie. Levels are counted from the same method's conduction edge in the perfect cell, with its atoms at rest, so a negative one is in the gap and a positive one in the band. That edge is at Γ, from a 2×2×2 mesh. Electrons that spread over more than a quarter of the atoms are the band's, and give no value. Atoms' shares and charges, lengths and harmonic wavenumbers are r²SCAN's. A free energy adds the ideal gas and three modes for each atom that comes or goes, and no other change in the film's vibrations or edges. To see whether the glass itself had relaxed, each full shell's form was undone, with any missing O put back in the best of up to 25 holes. A form one hop away wasn't, and may include such a gain. It's the end of one of the lowest few hops, and others may end lower. In, Ga and Zn count as bonded to O within 2.65, 2.35 and 2.5 Å, and to H within 2.45, 2.2 and 2.25. A bond to O is broken or made if it passes that by 0.15 Å on both sides. Coordinates are in Å from the O, the vacant site, the H or the middle of two H.", "film's_making": "The film is modelled by 7 cubic, periodic and stoichiometric cells of 156 atoms, with no surface and no hydrogen of their own. A learned potential cooled each from a melt, at 30 K/ps from 1,900 to 700 K, at no pressure. Most compositions were cooled more slowly, but those like this one then tend to crystallise. 1 more of this film's cells was dropped for beginning to crystallise. r²SCAN relaxed the cells to zero pressure, though a cube keeps a shear stress of about 1 GPa, and aged them: it put a vacancy (neutral, and +2) or a proton at each O, or a hydride beside each metal atom, relaxed, undid that and relaxed again, and kept any form that was over 0.04 eV lower with no O–O or metal–metal bond. A wider search can still find lower ones. A sputtered or ALD film isn't made so, and its structure may differ.", "known_errors": "At 34 sites r²SCAN's search was repeated with twice the effort and another seed. Of their 60 forms, 49 kept their energy within 0.05 eV. Seven came out lower, by up to 0.4 eV (about 30% of r²SCAN's gap), and four higher, by up to 0.75. Forms in five compositions were relaxed again in cells eight times as large, in r²SCAN at the lower cutoff and with no new search. Some bare vacancies then gave their electrons to the band, and fell by 0.4 to 1.5 eV (30% of r²SCAN's gap or more), so the small cell can hold forms that a film wouldn't. They were all three neutral ones whose filled level lay within 0.3 eV of the conduction edge, three of 13 from there to 0.7, and seven of nine at +1 within 0.6, but none of 13 deeper forms. With electrons kept at the defect, 39 levels moved by 0.05 eV (root mean square; 4% of that gap), and 81 formation energies by 0.06, but 20 others, in which more than five atoms move over 0.5 Å, by 0.18 (15%). At the same structures, 16 r²SCAN levels differed in VASP by 0.04 eV, and 40 formation energies by 0.07 (root mean squares; 3 and 5% of the gap). From each method's conduction edge, 29 levels lay on average 0.57 eV higher in r²SCAN than in the RPA with G₀W₀'s edge, and 0.40 higher in HSE06 (19 and 14% of G₀W₀'s gap). DD-PBE0's and HISS's differed from the RPA's by 2 and 5% of it (root mean squares), though their gaps are 17% wider.", "lab_check": "We found no measured thermodynamic level or formation energy of this defect in an amorphous film, so those and their trends with composition are unchecked. HSE06's gap of amorphous InGaZnO₄ is 21% under measured ones, and DD-PBE0's and HISS's are 8 to 9% over.", "cell": {"atoms": "Ga24 Zn48 O84", "side_Å": 12.54, "film's_density_g/cm³": 5.14}, "site": "cell 6, site 126 (GaZn3), an O that was chosen at random, apart from its cell's others", "that_O_in_the_perfect_film": {"its_metals_(and_how_many_O_each_has)": "Ga at 1.85 Å (4 O), Zn at 1.97 Å (4 O), Zn at 2.02 Å (4 O), Zn at 2.12 Å (5 O)", "Bader_charge_e": -1.29, "electron's_potential_energy_over_the_mean_at_O_eV": 0.36, "atoms_within_3.5_Å_xyz": "O 0.00 0.00 0.00; Ga 1.50 0.69 -0.82; Zn 0.71 -1.84 0.04; Zn -1.69 0.65 -0.88; Zn -0.57 0.94 1.81; O 2.51 -0.71 -0.01; O -0.61 1.99 -1.84; O -2.30 1.42 0.78; O 1.04 0.22 2.65; O -2.28 -1.12 -1.35; O 1.76 0.27 -2.63; O 2.20 2.32 -0.35; O 1.05 -2.66 -1.71; Zn 2.80 -0.19 1.86; O 0.76 -3.06 1.52"}, "cell's_gap_eV": {"r²SCAN": 1.54, "HSE06": 2.76, "DD-PBE0": 3.98, "HISS": 3.66, "HSE06, relaxed": 2.77}, "calculated_static_permittivity_in_the_correction": 10.6, "charges": [{"charge": "+2", "starting_structures": "31", "hydrogen_is": "one H on metal and a hydroxyl", "hydrogen": [{"nearest_O_Å": 2.635, "its_metals": "Ga at 1.58 Å (3 O)", "other_H_Å": 1.878, "Bader_charge_e": -0.43}, {"nearest_O_Å": 0.97, "next_O_Å": 2.91, "between_those_O_Å": 3.1, "nearest_O's_metals": "Ga at 2.02 Å (4 O), Zn at 2.03 Å (4 O), Zn at 2.24 Å (5 O)", "other_H_Å": 1.878, "Bader_charge_e": 0.58}], "from_the_chosen_site_Å": 0.94, "film's_change": {"furthest_move": "Zn by 1.01 Å", "move_over_0.5_Å": "2 Zn and 1 O", "bonds_made": "3 Zn–O"}, "atoms_within_3.5_Å_xyz": "H 0.71 0.56 0.26; H -0.71 -0.56 -0.26; O -1.51 -0.51 -0.81; Ga 2.13 0.93 -0.31; Zn -1.71 1.72 -0.65; O -1.49 1.77 1.29; Zn 0.10 1.41 2.39; O -0.06 2.47 -1.39; Zn 1.97 -2.11 0.49; Zn -1.10 -1.22 -2.66; O 1.73 -2.28 -1.35; O 3.12 -0.47 0.50; O 2.44 0.64 -2.13; Zn 0.75 1.57 -2.86; Ga -3.16 -1.26 0.08", "H's_wavenumbers_cm⁻¹": [3655, 1822, 848, 721, 711, 584], "formation_energy_eV": {"r²SCAN": 3.22, "HSE06": 3.7, "DD-PBE0": 4.72, "HISS": 4.61, "HSE06, relaxed": 3.72}, "of_which_the_images'_correction_in_r²SCAN_eV": 0.52, "to_add_for_a_free_energy_eV": {"for its H, against 0.05 bar of H₂": {"100 °C": 0.75}, "note": "Those two gases can't be in equilibrium together. In H₂, water sets a far lower potential for O, which wasn't calculated."}}, {"charge": "+1", "starting_structures": "2, of which 1 trapped their charge elsewhere in the film and 1 gave electrons to the conduction band", "no_form": "r²SCAN found none here, and the hybrids weren't tried."}, {"charge": "0", "starting_structures": "39", "hydrogen_is": "two H on metals", "hydrogen": [{"nearest_O_Å": 2.621, "its_metals": "Zn at 1.66 Å (3 O), Zn at 1.69 Å (3 O)", "other_H_Å": 2.509, "Bader_charge_e": -0.4}, {"nearest_O_Å": 2.536, "its_metals": "Ga at 1.57 Å (3 O), Zn at 1.99 Å (3 O)", "other_H_Å": 2.509, "Bader_charge_e": -0.44}], "from_the_chosen_site_Å": 0.9, "film's_change": {"furthest_move": "Zn by 0.90 Å", "move_over_0.5_Å": "4 Zn and 3 O", "bonds_broken": "4 Zn–O", "bonds_made": "3 Zn–O"}, "atoms_within_3.5_Å_xyz": "H -0.41 -1.13 0.38; H 0.41 1.13 -0.38; Zn 1.16 -1.59 -0.10; Zn -1.37 1.57 -1.15; O -1.87 -0.20 -1.59; Ga 1.84 1.38 -0.98; O 2.61 -0.16 -0.12; Zn -0.22 1.90 1.86; Zn -0.65 -2.24 1.58; O -1.80 2.17 0.61; O 1.35 0.96 2.44; O 1.51 -2.03 -1.93", "H's_wavenumbers_cm⁻¹": [1857, 1419, 1299, 891, 537, 460], "formation_energy_eV": {"r²SCAN": 2.94, "HSE06": 2.87, "DD-PBE0": 2.91, "HISS": 3.08, "HSE06, relaxed": 2.86}, "to_add_for_a_free_energy_eV": {"note": "Those two gases can't be in equilibrium together. In H₂, water sets a far lower potential for O, which wasn't calculated."}}], "level_(+2/0)_from_the_conduction_edge_eV": {"r²SCAN": -0.14, "HSE06": -0.41, "DD-PBE0": -0.91, "HISS": -0.77, "HSE06, relaxed": -0.43}, "stable_charge_at_the_conduction_edge,_before_any_hop": {"r²SCAN": "0", "HSE06": "0", "DD-PBE0": "0", "HISS": "0", "HSE06, relaxed": "0"}, "those_methods_agree_on_it": true, "formation_energy_of_this_site's_vacancy_with_no_H,_before_any_settling_elsewhere,_by_charge_eV": {"+2": {"r²SCAN": 3.82, "HSE06": 4.27, "DD-PBE0": 5.43, "HISS": 5.49, "HSE06, relaxed": 4.29}, "0": {"r²SCAN": 3.82, "HSE06": 3.65, "DD-PBE0": 3.76, "HISS": 4.07, "HSE06, relaxed": 3.64}}, "energy_of_filling_it_from_H₂,_for_each_H,_with_electrons_at_the_conduction_edge_eV": {"from charge 0 to 0": {"r²SCAN": -0.44, "HSE06": -0.39, "DD-PBE0": -0.43, "HISS": -0.5, "HSE06, relaxed": -0.39}, "from charge +2 to 0": {"r²SCAN": -0.44, "HSE06": -0.7, "DD-PBE0": -1.26, "HISS": -1.21, "HSE06, relaxed": -0.71}}, "notes": ["At charge 0, the film doesn't go back once the defect is undone, but in r²SCAN stays 0.49 eV over where it began."], "note_on_the_runs": "A run of rough relaxations has up to four, with the time of all and the steps of the longest.", "run_times": ["rough r²SCAN relaxations of a search, in our DFT code, 35 runs (156 to 157 atoms): 77 to 1,775 s each on 4 vCPUs (AMD EPYC, Intel Xeon).", "relaxations with a learned potential, and not DFT, 2 runs (157 atoms): 4 to 6 s each on one shared H100.", "r²SCAN relaxation and single point, in our DFT code, 4 runs (156 to 157 atoms): 165 to 440 s each on 8 vCPUs (AMD EPYC, Intel Xeon).", "single points in HSE06, DD-PBE0, HISS, with the search for lower states, in our DFT code, 3 runs (156 to 157 atoms): 39 to 60 s each on one H100.", "HSE06 relaxation and single point, in our DFT code, 3 runs (156 to 157 atoms): 20 to 32 s each on one H100.", "r²SCAN force constants by finite differences, in our DFT code, 3 runs (156 to 157 atoms): 153 to 690 s each on 8 vCPUs (AMD EPYC, Intel Xeon).", "the molecule O₂ in each method, in our DFT code (2 atoms): 43 s on one H200.", "the molecule H₂ in each method, in our DFT code (2 atoms): 42 s on one H200.", "single points in r²SCAN, HSE06, DD-PBE0, HISS, with the search for lower states, in our DFT code (156 atoms): 105 s on one H100.", "single points in HSE06, with the search for lower states, in our DFT code (156 atoms): 33 s on one H100."]}